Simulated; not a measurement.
{"formula": "AgGa7Al3", "space_group": "P3m1", "property": "orbital make-up of the electronic states", "method": {"name": "r²SCAN, with Löwdin's projections of the states", "program": "our DFT code", "known_error": "In our tests on 61 crystals, our DFT code and VASP agreed within 0.05 eV on a centre and 1 point on a share nine times in ten, but another choice of orbitals often changes a share by 10 to 60% of itself, and typically moves a centre by 0.1 eV, or by 0.3 for an early metal's d and 0.7 for a metal's p."}, "notes": ["Our DFT code projects the states on free atoms' orbitals, made orthogonal by Löwdin's method, and our own script averages over energy, so counts and shares are approximate.", "A shell's centre is the mean energy of the middle 80% of its filled states, over all its element's atoms, and its marks are the means around their 10% and 90% points. Its count includes its share of the bonds, so a formally empty shell has one too.", "Energies are from the Fermi level, and states are counted down to −12 eV, or −17 for Ga 4s, Ga 4p and Al 3p. A shell may have gaps between its marks, so its centre is a mean and needn't be a level. Weight in a distant band can pull a mark far out, and the centre too.", "Densities of states are of both spins, and are converged to about 5%, except beside narrow peaks and in dips. Those at the Fermi level are averaged over about 0.1 eV, so beside a steep edge they take in its tail.", "The rest of the states lies in shells that aren't named, such as most elements' outer s, or in no orbital, as between the atoms. Most metals' empty p shells aren't projected on, so their neighbours' counts and shares take in part of that weight."], "structure": {"cell": {"a": 6.134, "c": 6.052}, "sites": [["Ag", "1a", 0, 0, 0], ["Ga", "1b", "1/3", "2/3", 0.3053], ["Ga", "3d", 0.5187, 0.4813, 0.9797], ["Ga", "3d", 0.822, 0.178, 0.3459], ["Al", "3d", 0.1702, 0.8298, 0.6626]], "relaxed_in": "r²SCAN", "starting_structure": "a calculated one from the Alexandria database"}, "values": {"filled_shells": {"Ag 4d": {"electrons_per_atom": 9.7, "centre_eV": -5.64, "lower_mark_eV": -6.6, "upper_mark_eV": -4.2}, "Ga 4s": {"electrons_per_atom": 1.2, "centre_eV": -5.8, "lower_mark_eV": -10.3, "upper_mark_eV": -1.4}, "Ga 4p": {"electrons_per_atom": 2.0, "centre_eV": -4.13, "lower_mark_eV": -9.1, "upper_mark_eV": -0.8}, "Al 3p": {"electrons_per_atom": 2.0, "centre_eV": -4.29, "lower_mark_eV": -8.9, "upper_mark_eV": -0.9}}, "states_at_the_fermi_level_per_eV_per_atom": 0.33, "mean_states_per_eV_per_atom_in_ranges_from_the_fermi_level": {"−1.5 to 0 eV": 0.33, "−0.3 to 0 eV": 0.33, "0 to 0.3 eV": 0.29, "0 to 1.5 eV": 0.36}, "shares_at_the_fermi_level_percent": {"Ga 4p": 49, "Al 3p": 20, "Ga 4s": 19, "Ag 4d": 2, "the rest": 11}, "states_at_the_fermi_level_per_eV_per_atom_of_its_element": {"Ag 4d": 0.06, "Ga 4s": 0.096, "Ga 4p": 0.25, "Al 3p": 0.23}}, "ground_state": {"method": "r²SCAN", "program": "our DFT code", "energy_above_hull_meV_per_atom": 115, "magnetic_order": "none"}, "notes_on_the_results": {"notes": ["Within 1.5 eV of the Fermi level the density of states, per eV and atom and averaged over about 0.1 eV, is highest (0.46) at +1.15 eV. Within 1.5 eV of the Fermi level it is lowest (0.28) at −0.45 eV."]}, "run_times": {"this_property": ["Our DFT code, r²SCAN single point with density of states (11 atoms, 294 k-points, 1,859-point k-mesh for the density of states): 28 s on 16 vCPUs (AMD EPYC)."]}}